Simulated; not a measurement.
{"material": "amorphous Si₄₂B₂₉Ge₁₈Al₁₁ oxide", "family": "silicate glasses and oxynitrides", "design": {"base": "Si", "second": "B", "second_percent": 29, "third": "Ge", "third_percent": 18, "fourth": "Al", "fourth_percent": 11, "nitrogen": 0}, "nominal_atomic_percent": {"Al": 3.93, "B": 10.36, "Ge": 6.43, "O": 64.29, "Si": 15.0}, "method": "One cell of this glass, which learned potentials quenched from the melt and DFT then relaxed. One cell's values scatter about the glass's. Springs kept the hot anions from pairing. So fast a quench leaves more disorder than a real glass has, and the composition may really crystallise or unmix. VASP then calculated the cells in r²SCAN+rVV10 at one k-point, without spin. A cell counts as relaxed if no force is over 0.15 eV/Å. A learned potential proposes how the ions follow a strain or a field, and directions in which it slides are pinned. That can leave one cell's modulus a fifth too high. The moduli are Voigt's averages, an upper bound. Neighbours are counted within 1.32 times the cation's usual distance to its three nearest anions, and their means are over the cations. The mean bond length averages each kind of bond's median. The formation energy is from the elements' crystals and molecules, whose runs had their own cutoff and k-meshes, with no correction. The electrons' responses are plain r²SCAN's. The spectrum is of independent electrons on a finer mesh, with the empty bands raised by HSE06's shift. Tauc's line is fitted where α is 30,000 to 100,000 per cm, and no gap is given where it ends well below the cells' lowest transitions. The index is at 633 nm, from ε∞ in a finite field, with that spectrum's dispersion.", "check_against_measurements": {"summary": "Against measurements on dense films and bulk glasses of oxides and oxynitrides, this method's mean error, and its root-mean-square error in a change, were: density 1% low and 5% (45 cases); Young's modulus 18% low and 21% (29 cases); index 1% high and 3% (34 cases); dielectric constant κ 3% low and 37% (76 cases); Tauc gap 13% low and 23% (31 cases, and 1 with no value). Over amorphous materials of all sorts, they were 1% high and 2% for 50 bond lengths, and 1% high and 13% for 53 coordination numbers. No formation energy or thermal conductivity was compared.", "properties": {"density": {"bar": "met", "least_change_taken_as_resolved": "12%"}, "Young's modulus": {"bar": "missed, with an error in a change of 21% (23% among films), against a bar of 11% and 64% for predicting no change", "least_change_taken_as_resolved": "26%"}, "refractive index": {"bar": "missed, with an error in a change of 4.1% among films, against a bar of 3.5% and 19% for predicting no change", "least_change_taken_as_resolved": "7%"}, "dielectric constant κ": {"bar": "missed, with an error in a change of 37% (45% among films), against a bar of 15% and 90% for predicting no change", "least_change_taken_as_resolved": "57%"}, "Tauc gap": {"bar": "missed, with an error in a change of 23%, against a bar of 9% and 39% for predicting no change", "least_change_taken_as_resolved": "26%"}, "mean bond length": {"bar": "missed, with an error in a change of 2.7% among films, against a bar of 2% and 22% for predicting no change", "least_change_taken_as_resolved": "4%"}, "mean coordination number": {"bar": "missed, with an error in a change of 13% (15% among films), against a bar of 10% and 69% for predicting no change", "least_change_taken_as_resolved": "17%"}}}, "atoms_in_the_cell": {"Al": 4, "B": 10, "Ge": 6, "O": 63, "Si": 15}, "density_g_per_cm3": 2.548, "youngs_modulus_gpa": 54.214, "mean_coordination": 3.714, "mean_bond_length_angstrom": 1.601, "formation_energy_ev_per_atom": -2.613, "static_dielectric_constant": 4.385, "refractive_index": 1.524, "tauc_gap_ev": 6.534, "bulk_modulus_gpa": 36.26, "shear_modulus_gpa": 21.672, "electronic_dielectric_constant": 2.293, "hse06_gap_between_levels_at_gamma_ev": 5.804, "failures": [], "structure_from_the_learned_potential": {"cubic_cell_side_angstrom": 11.078, "positions_angstrom": {"Al": [[7.032, 0.981, 9.04], [5.893, 4.692, 0.879], [0.303, 4.847, 1.706], [1.194, 1.63, 1.112]], "B": [[6.68, 8.502, 2.454], [10.765, 2.48, 7.253], [3.545, 3.172, 7.727], [2.436, 8.683, 0.448], [0.51, 6.154, 7.279], [8.818, 9.746, 5.399], [1.441, 2.013, 5.731], [4.031, 1.337, 8.962], [7.732, 3.233, 10.557], [7.784, 5.666, 6.7]], "Ge": [[10.023, 1.856, 9.806], [6.449, 9.84, 11.042], [4.29, 8.014, 9.556], [1.814, 3.867, 3.679], [2.488, 10.506, 5.206], [11.066, 9.163, 4.14]], "O": [[4.16, 2.258, 3.949], [8.223, 1.948, 10.185], [1.275, 8.565, 1.077], [9.668, 8.72, 8.591], [5.32, 3.834, 5.246], [7.821, 10.598, 5.757], [3.571, 9.157, 8.525], [3.732, 2.712, 8.969], [4.345, 5.342, 0.383], [1.635, 9.66, 3.966], [6.318, 0.124, 3.708], [0.88, 1.862, 6.967], [3.327, 4.672, 3.5], [1.848, 6.469, 7.318], [10.082, 0.265, 9.06], [11.026, 5.538, 6.177], [5.73, 8.357, 10.372], [9.284, 6.097, 4.188], [1.72, 5.565, 1.095], [10.252, 9.611, 11.04], [5.293, 0.927, 8.97], [10.093, 10.208, 5.169], [1.074, 3.157, 2.209], [1.945, 10.128, 6.802], [8.297, 6.518, 7.661], [0.536, 5.191, 3.534], [0.619, 0.075, 1.611], [7.879, 4.31, 6.79], [5.645, 1.113, 5.966], [1.929, 1.056, 4.913], [1.039, 9.702, 9.192], [3.024, 7.53, 10.891], [8.679, 4.197, 10.431], [5.722, 4.121, 2.52], [10.837, 6.422, 8.365], [2.906, 0.532, 8.89], [8.589, 8.415, 5.238], [2.339, 5.336, 9.666], [3.569, 2.282, 6.664], [7.706, 1.807, 7.653], [7.422, 10.521, 9.813], [3.395, 4.463, 7.385], [5.328, 0.024, 0.503], [10.486, 2.915, 8.518], [4.314, 6.608, 8.546], [7.758, 2.12, 5.028], [9.87, 5.412, 1.257], [7.243, 9.092, 1.356], [1.391, 3.297, 5.229], [3.163, 9.796, 0.27], [4.176, 10.133, 4.972], [7.166, 6.24, 5.6], [9.864, 2.656, 6.263], [3.822, 10.918, 2.587], [5.442, 8.883, 2.935], [6.472, 3.348, 10.948], [7.337, 7.522, 3.142], [10.309, 9.112, 2.57], [0.315, 7.577, 4.748], [9.028, 6.795, 10.226], [2.879, 1.366, 0.699], [11.027, 2.251, 0.054], [7.214, 5.824, 0.817]], "Si": [[10.498, 9.826, 9.452], [4.735, 3.82, 3.686], [6.956, 0.713, 5.09], [4.698, 2.326, 5.518], [0.072, 9.69, 1.303], [4.958, 10.302, 3.544], [10.808, 6.097, 4.68], [8.019, 7.079, 4.516], [8.665, 5.615, 0.205], [2.969, 5.744, 8.234], [2.871, 5.775, 0.049], [2.351, 10.198, 8.364], [3.78, 0.078, 0.991], [8.251, 2.757, 6.477], [9.4, 7.101, 8.7]]}}, "structure_relaxed_by_dft": {"cubic_cell_side_angstrom": 11.07, "positions_angstrom": {"Al": [[7.034, 0.977, 9.029], [5.877, 4.699, 0.88], [0.296, 4.818, 1.708], [1.194, 1.63, 1.112]], "B": [[6.684, 8.483, 2.445], [10.77, 2.483, 7.251], [3.535, 3.167, 7.716], [2.427, 8.67, 0.45], [0.519, 6.161, 7.277], [8.819, 9.737, 5.401], [1.455, 2.006, 5.729], [4.031, 1.334, 8.958], [7.712, 3.245, 10.548], [7.77, 5.661, 6.709]], "Ge": [[10.01, 1.88, 9.801], [6.459, 9.832, 11.04], [4.288, 8.001, 9.549], [1.824, 3.861, 3.678], [2.493, 10.49, 5.2], [11.064, 9.15, 4.135]], "O": [[4.148, 2.277, 3.937], [8.209, 1.957, 10.17], [1.258, 8.559, 1.066], [9.647, 8.73, 8.577], [5.323, 3.834, 5.252], [7.818, 10.588, 5.76], [3.551, 9.134, 8.52], [3.724, 2.711, 8.961], [4.333, 5.342, 0.384], [1.644, 9.639, 3.957], [6.32, 0.114, 3.704], [0.891, 1.856, 6.967], [3.325, 4.7, 3.521], [1.857, 6.483, 7.316], [10.068, 0.289, 9.047], [11.037, 5.526, 6.178], [5.728, 8.351, 10.368], [9.272, 6.075, 4.207], [1.7, 5.552, 1.084], [10.225, 9.617, 11.029], [5.299, 0.932, 8.964], [10.098, 10.199, 5.172], [1.085, 3.145, 2.206], [1.939, 10.114, 6.795], [8.285, 6.511, 7.671], [0.531, 5.171, 3.531], [0.619, 0.074, 1.608], [7.874, 4.305, 6.791], [5.64, 1.114, 5.952], [1.942, 1.05, 4.902], [1.025, 9.706, 9.191], [3.014, 7.515, 10.877], [8.668, 4.203, 10.421], [5.722, 4.14, 2.524], [10.83, 6.442, 8.356], [2.907, 0.524, 8.888], [8.588, 8.406, 5.231], [2.342, 5.323, 9.645], [3.561, 2.27, 6.653], [7.705, 1.797, 7.637], [7.434, 10.516, 9.809], [3.384, 4.456, 7.362], [5.334, 0.019, 0.511], [10.49, 2.934, 8.513], [4.33, 6.592, 8.537], [7.758, 2.117, 5.017], [9.856, 5.4, 1.268], [7.262, 9.075, 1.352], [1.393, 3.29, 5.225], [3.172, 9.775, 0.276], [4.183, 10.114, 4.97], [7.148, 6.243, 5.611], [9.865, 2.654, 6.257], [3.818, 10.91, 2.588], [5.441, 8.873, 2.911], [6.452, 3.356, 10.942], [7.327, 7.502, 3.147], [10.29, 9.105, 2.571], [0.314, 7.561, 4.743], [9.026, 6.803, 10.227], [2.875, 1.358, 0.682], [11.013, 2.262, 0.065], [7.199, 5.828, 0.808]], "Si": [[10.473, 9.837, 9.441], [4.733, 3.844, 3.693], [6.955, 0.708, 5.086], [4.691, 2.326, 5.508], [0.057, 9.685, 1.298], [4.957, 10.285, 3.537], [10.801, 6.078, 4.681], [8.011, 7.067, 4.522], [8.659, 5.622, 0.21], [2.978, 5.741, 8.215], [2.857, 5.765, 0.044], [2.337, 10.188, 8.359], [3.779, 0.072, 0.989], [8.251, 2.757, 6.469], [9.39, 7.109, 8.698]]}}, "run_times": ["melt and quench on the learned potential PET-MAD-S 1.6 (with VASP's single points, to correct its pressure), 6 runs (98 to 101 atoms): 7,236 to 15,382 s each on 4 vCPUs (AMD EPYC).", "r²SCAN+rVV10 relaxation in VASP, 6 runs (98 to 101 atoms): 413 to 1,381 s each on 16 vCPUs (AMD EPYC, Intel Xeon).", "r²SCAN response to a field in VASP, 4 runs (98 to 101 atoms): 1,311 to 2,363 s each on 16 vCPUs (AMD EPYC, Intel Xeon).", "r²SCAN response to a field in VASP (again, by damped steps, as the Born charges had missed their sum rule), 2 runs (98 to 101 atoms): 1,867 to 2,496 s each on 16 vCPUs (AMD EPYC).", "r²SCAN+rVV10 force constants in VASP, 4 runs (98 to 101 atoms): 984 to 1,288 s each on 16 vCPUs (AMD EPYC, Intel Xeon).", "r²SCAN+rVV10 elastic constants in VASP, 5 runs (98 to 101 atoms): 1,724 to 2,266 s each on 16 vCPUs (AMD EPYC, Intel Xeon).", "HSE06 levels in VASP, 4 runs (98 to 101 atoms): 185 to 230 s each on 16 vCPUs (AMD EPYC, Intel Xeon).", "r²SCAN optical spectrum in VASP, 4 runs (98 to 101 atoms): 354 to 863 s each on 16 vCPUs (AMD EPYC, Intel Xeon).", "r²SCAN+rVV10 elastic constants in VASP, with no result: 2,443 s on 16 vCPUs (Intel Xeon)."]}